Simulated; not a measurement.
{"formula": "Zr6CoGa2", "space_group": "P-62m", "property": "dilute substitutional solute", "of": {"solute": "Al"}, "method": {"name": "r²SCAN supercell, relaxed in a fixed cell and corrected for its strain", "program": "dft", "known_error": "In pure non-magnetic metals, plain r²SCAN missed 22 measured heats of solution by 0.13 eV on average and up to 0.5, 32 changes of volume by 0.6 Å³ and up to 3.8, with transition metals' the worst, and 18 bindings with a vacancy by 0.07 eV and up to 0.2, and all three heats at saturation were 0.3 to 0.7 eV too high; no compound was checked; no magnet was checked in this functional."}, "notes": ["One atom of Al took the place of one of Ga or Co or Zr in a ferromagnetic supercell of 54 atoms that repeats every 10.3 Å, and the atoms were relaxed in the fixed cell. Each of four unlike sites was calculated.", "An element's sites are numbered in the order in which the structure lists them.", "The remaining notes are on the crystal's structure and ground state.", "r²SCAN puts the magnetic metals Cr, Fe and Co too low in energy beside many of their compounds, so one that has been made can seem unstable, most of all where that element is among its competing phases."], "caution": "The crystal's structure or ground state is in some doubt; see the notes after the results.", "values": {"replaces": "Ga", "heat_of_solution_from_its_element_eV": -1.22, "chemical_potential_of_the_replaced_atom_for_that_heat_from_its_element_eV": -1.59, "heat_of_solution_at_saturation_eV": 0.02, "change_of_volume_Å3_per_solute_atom": 1.5}, "structure": {"cell": {"a": 7.83, "c": 3.362}, "sites": [["Zr", "3f", 0.4049, 0, 0], ["Zr", "3g", 0.7523, 0, 0.5], ["Co", "1a", 0, 0, 0], ["Ga", "2d", "1/3", "2/3", 0.5]], "relaxed_in": "r²SCAN", "starting_structure": "a calculated one from the Materials Project"}, "ground_state": {"method": "r²SCAN", "program": "dft", "energy_above_hull_meV_per_atom": 11, "magnetic_order": "ferromagnetic", "kind_of_order_is_decided_in_this_method": false}, "notes_on_the_results": {"notes": ["Its heat of solution on Ga is −1.22 eV, counted from fcc Al (space group Fm-3m), so dissolving it gives off heat. That is for the growth of the host that favours the solute most, with a chemical potential, counted from the element at 0 K, of −1.59 eV for Ga, in equilibrium with elemental Zr and solid Zr₂Ga from the Materials Project. The heat would be −0.64 eV on Co, −0.38 eV on Zr2 and 0.35 eV on Zr1, in the growth that favours each. At saturation the heat on Ga is 0.02 eV, with chemical potentials, counted from the elements at 0 K, of −1.24 eV for Al and −1.59 eV for Ga, in equilibrium with elemental Zr, solid Zr₂Ga from the Materials Project and solid Zr₃Al from the Materials Project. With little or no cost even then, it may dissolve far beyond the dilute limit, or form a compound that isn't listed.", "With the Al on Ga, relaxing moves the nearest atoms: 9 Zr by 0.02 Å outwards; 2 Ga by 0.06 Å inwards. The Al stays on the site, and as nearest neighbours has 9 Zr at 2.93 to 3.02 Å and 2 Ga at 3.30 Å. By the cell's stress and the host's bulk modulus, each atom of Al would swell the crystal by 1.5 Å³, or 8% of a mean atom's volume. The Al has next to no moment. It changes the crystal's net moment by −0.24 μB.", "On Co the Al would change the volume by +8.6 Å³, and has 9 Zr at 2.76 to 3.04 Å. On Zr2 it would change the volume by −8.1 Å³, and has 2 Co at 2.54 Å and 2 Ga at 3.04 Å. On Zr1 it would change the volume by −6.5 Å³, and has 4 Ga at 2.90 Å, 1 Co at 2.92 Å and 8 Zr at 3.10 to 3.29 Å.", "No site between the atoms was calculated. Each cell was relaxed again after the Al had been pushed 0.3 Å off its place, so that no symmetry could hold it. That gained no more than 0.02 eV. A lower form may still have been missed. Zero-point motion and the entropy of vibrations are left out.", "The remaining notes are on the crystal's structure and ground state.", "The magnetic order is undecided, since the lowest states are too close to rank with confidence. DFT often gives a metal weak moments that the real one lacks, so this one's may not be real."]}, "run_times": {"this_property": ["Choice of a supercell: 2 s on 16 vCPUs (AMD EPYC).", "r²SCAN single point, 7 runs: from 90 s (9 atoms, 1,050 k-points, spin-polarised) to 32 min (54 atoms, 175 k-points, spin-polarised) on 16 vCPUs, summing to 82 min.", "r²SCAN relaxation in a fixed cell, 13 runs (54 atoms, 3×3×3 k-mesh): from 2.0 min (5 steps) to 8.8 min (spin-polarised, 6 steps) on 16 vCPUs (Intel Xeon), summing to 71 min.", "Together these used 41 vCPU-hours.", "Its runs, timed or not, include those on the perfect crystal, but not any shared ones behind its elements' energies and its competing phases."]}}